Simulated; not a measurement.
{"formula": "BaTi2O5", "space_group": "C2/m", "property": "Seebeck coefficient against doping and temperature", "of": {"carriers": "holes"}, "method": {"name": "Boltzmann equation at a constant relaxation time, on HSE06's bands with spin–orbit coupling, as our own script fitted them to its levels and r²SCAN's", "program": "The DFT code and BoltzTraP2 26.3.1", "known_error": "In our only tests with gaps over 1 eV in r²SCAN, on three oxides and TiCoSb, whose gaps reach 2.2 eV, it fell short of all 14 measured coefficients, typically by a third. Our checks add no k-points between the lines that a note describes, so a value can occasionally be off by several times what they show, above all where many bands cross near an edge, as in a supercell."}, "notes": ["Each mass is that of one parabolic band with as many holes and the same conductivity or Seebeck coefficient.", "While one sign of carrier conducts, the coefficient depends on how the relaxation time changes with energy, and not on its length. The second set of values has scattering in proportion to the density of states, which in doped crystals missed measurements by more, nearly always falling short, and sometimes had the wrong sign.", "The highest power factor is sought among the dopings of 10¹⁷ to 10²¹ per cm³ that give the coefficient the carriers' own sign, and leave the Fermi level within 0.5 eV of the gap.", "Doping only moves the Fermi level in the static crystal's bands, which is crude at 10²¹ per cm³. Phonon drag and polarons are left out, and whether the crystal can be so doped or so heated isn't calculated.", "The remaining notes are on the crystal's structure and ground state.", "A measured crystal that otherwise matches it is reported with a distortion to a lower symmetry, which the calculated one lacks.", "A real form can lie above another if it is made at high pressure or temperature. DFT can also misrank two forms, as r²SCAN puts rutile above anatase, and hcp Co above bcc.", "The gap in r²SCAN is typically 20 to 30% too narrow, by our tests."], "caution": "Some of these results are doubtful; see the notes after them.", "structure": {"cell": {"a": 16.938, "b": 3.885, "c": 9.525, "beta": 103.04}, "sites": [["Ba", "2a", 0, 0, 0], ["Ba", "4i", 0.1311, 0, 0.4843], ["Ti", "4i", 0.2945, 0, 0.1267], ["Ti", "4i", 0.3331, 0, 0.8031], ["Ti", "4i", 0.4617, 0, 0.2907], ["O", "2d", 0, 0.5, 0.5], ["O", "4i", 0.0344, 0, 0.7085], ["O", "4i", 0.1756, 0, 0.1619], ["O", "4i", 0.2353, 0, 0.8996], ["O", "4i", 0.2887, 0, 0.6221], ["O", "4i", 0.3479, 0, 0.3133], ["O", "4i", 0.3923, 0, 0.0747], ["O", "4i", 0.4417, 0, 0.7882]], "relaxed_in": "r²SCAN", "starting_structure": "a calculated one from the Materials Project"}, "values": {"net_doping_per_cm3": [1e+18, 1e+19, 1e+20, 1e+21], "seebeck_coefficient_microvolt_per_K": {"300 K": [667, 469, 270, 75], "600 K": [715, 516, 317, 116], "900 K": [746, 548, 350, 152]}, "seebeck_coefficient_with_scattering_by_density_of_states_microvolt_per_K": {"300 K": [673, 475, 279, 104], "600 K": [741, 542, 344, 145], "900 K": [765, 566, 368, 162]}, "seebeck_coefficient_by_axis_microvolt_per_K": {"best conducting": {"300 K": [682, 484, 286, 85], "600 K": [726, 528, 329, 124], "900 K": [754, 556, 357, 156]}, "second": {"300 K": [618, 420, 218, -7], "600 K": [650, 451, 250, 33], "900 K": [683, 484, 286, 95]}, "third": {"300 K": [null, null, null, null], "600 K": [null, null, null, null], "900 K": [null, null, null, null]}}, "conductivity_over_relaxation_time_1e18_per_ohm_m_s": {"300 K": [0.0066, 0.066, 0.65, 5.5], "600 K": [0.0057, 0.057, 0.56, 5.1], "900 K": [0.0052, 0.052, 0.52, 4.8]}, "conductivity_over_relaxation_time_by_axis_1e18_per_ohm_m_s": {"best conducting": {"300 K": [0.015, 0.15, 1.5, 15], "600 K": [0.014, 0.14, 1.4, 14], "900 K": [0.014, 0.14, 1.4, 13]}, "second": {"300 K": [0.0047, 0.047, 0.44, 1.8], "600 K": [0.0026, 0.026, 0.24, 1.3], "900 K": [0.0017, 0.017, 0.16, 1.0]}, "third": {"300 K": [null, null, null, null], "600 K": [null, null, null, null], "900 K": [null, null, null, null]}}, "fermi_level_below_the_valence_band_top_eV": {"300 K": [-0.15, -0.09, -0.03, 0.07], "600 K": [-0.34, -0.22, -0.1, 0.06], "900 K": [-0.54, -0.36, -0.18, 0.04]}, "conductivity_mass_in_electron_masses": {"300 K": [4.3, 4.3, 4.3, 5.1], "600 K": [4.9, 5.0, 5.0, 5.5], "900 K": [5.4, 5.4, 5.4, 5.8]}, "seebeck_mass_in_electron_masses": {"300 K": [3.8, 3.8, 3.7, 2.6], "600 K": [2.8, 2.8, 2.7, 2.2], "900 K": [2.4, 2.4, 2.3, 2.1]}, "highest_power_factor_over_relaxation_time_1e10_W_per_m_K2_s": {"300 K": 5.8, "600 K": 8.5, "900 K": 11}, "doping_at_that_power_factor_per_cm3": {"300 K": 3e+20, "600 K": 4e+20, "900 K": 7e+20}, "seebeck_coefficient_at_that_power_factor_microvolt_per_K": {"300 K": 178, "600 K": 187, "900 K": 178}, "gap_of_these_bands_eV": 3.38}, "ground_state": {"method": "r²SCAN", "program": "dft", "energy_above_hull_meV_per_atom": 8, "magnetic_order": "none"}, "notes_on_the_results": {"notes": ["The bands are r²SCAN's, corrected by a fit to HSE06's own levels at 36 k-points. Near the edges the fit misses a point that is left out of it by about 3 meV, on average.", "The bands have a gap of 3.38 eV.", "Within 0.3 eV of their top, the valence bands have maxima at the zone-boundary point k = (0.5, 0.5, −0.5) (one valley). Here k is in the reciprocal axes of the conventional cell. Valleys with a barrier of under 15 meV between them count as one. Where two bands cross, the interpolation can make the crossing look like a valley.", "The sums count the calculated bands' states within 1.2 eV of the band edges, with BoltzTraP2's limit on the Fermi function's argument (fd._FD_XMAX) set to 60. For the second set, our script finds the mean squared velocity at each energy in bins of 0.005 meV, on up to eight randomly shifted k-meshes.", "BoltzTraP2 interpolated the bands from 279 k-points that symmetry leaves distinct, and misses further points near the edges by about 1 meV. The crystal's lattice planes lie up to 9.3 Å apart, so each k-point near a band edge was put on a line of 12 across the zone, at right angles to those planes. As a check, the sums were repeated with lines of half as many, and with a Fourier series that is smoother from one line to the next, each time with other random shifts. That changes the given tables of Seebeck coefficients and conductivities by 3% or less, with a coefficient's size taken as at least 86 μV/K and at most 500. The values along an axis are null wherever it conducts under 2% as well as the best, since the fit's errors of a few meV can exceed the bands' own dispersion along it.", "The values without an axis are for grains of all orientations side by side. In so low a symmetry the axes are the conductivity's principal ones, which are found anew at each doping and temperature. It can conduct under 5% as well along the third as it does at best, so the coefficient there is of little use.", "The remaining notes are on the crystal's structure and ground state.", "Another structure of this formula, one from the Materials Project in space group Pnma, lies 6 meV per atom below the crystal."]}, "run_times": {"this_property": ["r²SCAN+SOC single point with band energies, 7 runs (24 atoms, 36 k-points): from 18 s (bands at 6 k-points) to 3.3 min (bands at 60 k-points) on 16 vCPUs, summing to 8.2 min.", "Gaussian-process model of a hybrid's correction to the bands, 3 runs: 1 to 2 s each on 4 vCPUs (Intel Xeon), summing to 4 s.", "HSE06+SOC single point with band energies, 4 runs (24 atoms, 15 k-points, light settings): from 1.8 min (bands at 6 k-points) to 2.0 min (bands at 9 k-points) on 32 vCPUs (AMD EPYC), summing to 7.5 min.", "BoltzTraP2, band interpolation and Boltzmann transport, 3 runs (24 atoms, 15 bands): from 19 s (144 irreducible k-points) to 24 s (279 irreducible k-points) on 4 vCPUs (AMD EPYC), summing to 65 s.", "BoltzTraP2, band interpolation and search for valleys (24 atoms, 15 bands, 104 irreducible k-points): 3 s on 4 vCPUs (AMD EPYC).", "Together these used 6.3 vCPU-hours."]}}